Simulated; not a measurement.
{"formula": "Ag2ZnSnS4", "space_group": "I-42m", "property": "vacancy", "of": {"defect": "Ag vacancy", "charge": 0}, "method": {"name": "r²SCAN supercell, relaxed in a fixed cell", "program": "dft", "known_error": "In 25 pure metals the vacancy's energy was 0.3 eV from the measured one on average and up to 1.1 eV off, and five vacancies other than O's in compounds with a gap were 0.2 to 1.1 eV too low; no alloy or metallic compound was checked, and of magnetic compounds only two oxides, whose O vacancies were 0.3 and 0.9 eV too high."}, "notes": ["It is in a supercell of 64 atoms that repeats every 11.0 Å.", "In the compound the chemical potential of Ag is at most its element's, and wherever it is lower, the vacancy costs less by as much.", "This functional tends to spread holes that may really be localised, with a distortion and a deep level, and no starting structure was made to localise one.", "Only the neutral defect was calculated, though in a crystal with a gap a charged one may cost less.", "The values leave out spin–orbit coupling.", "The remaining notes are on the crystal's structure and ground state.", "A real form can lie above another if it is made at high pressure or temperature. DFT can also misrank two forms, as r²SCAN puts rutile above anatase, and hcp Co above bcc.", "r²SCAN puts Cu's and Ag's filled d levels too high, so such a compound's gap is typically 0.6 to 1.1 eV too narrow, and can close."], "caution": "Some of these results are doubtful; see the notes after them.", "structure": {"cell": {"a": 5.482, "c": 12.202}, "sites": [["Ag", "4d", 0, 0.5, 0.25], ["Zn", "2a", 0, 0, 0], ["Sn", "2b", 0, 0, 0.5], ["S", "8i", 0.2442, 0.2442, 0.1145]], "relaxed_in": "r²SCAN", "starting_structure": "a calculated one from the Materials Project"}, "values": {"formation_energy_with_its_atom_put_in_its_element_eV": 0.84, "the_same_with_no_atom_moved_eV": 1.07, "element_as": "fcc Ag (space group Fm-3m)", "change_of_net_moment_muB": null}, "ground_state": {"method": "r²SCAN", "program": "dft", "energy_above_hull_meV_per_atom": 20, "magnetic_order": "none"}, "notes_on_the_results": {"notes": ["Relaxing moves the nearest atoms: 4 S by 0.15 Å inwards on average.", "It has no moment in this cell, where both spins share an odd number of electrons equally, though a lone vacancy would have at least one unpaired. The crystal's gap in r²SCAN is 0.67 eV, and the vacancy leaves 1.0 holes in the valence band or near it. Electrons or holes crowd the band of so small a cell, and an estimate of that, 0.11 eV, has been taken off the energy. Even so, the vacancy's energy can lie 0.5 eV from a lone one's.", "A learned potential (PET-OMat) gave DFT its first guess, and found no other low minimum by pushing the atoms around this vacancy.", "The remaining notes are on the crystal's structure and ground state.", "The crystal lies 20 meV per atom above another structure of this formula, one from Alexandria in space group I-4."]}, "run_times": {"this_property": ["The learned potential PET-OMat, relaxations of a supercell with a vacancy (63 atoms, 1 defect position): 45 s on 16 vCPUs (AMD EPYC).", "r²SCAN relaxation in a fixed cell, 2 runs (9 k-points): 22 s (63 atoms, 4 steps) and 31 s (64 atoms, 5 steps) on 16 vCPUs (AMD EPYC).", "r²SCAN single point, 4 runs (63 atoms): from 18 s (9 k-points) to 44 s (32 k-points) on 16 vCPUs (AMD EPYC), summing to 2.3 min.", "r²SCAN single point (8 atoms, 72 k-points): 8 s on 4 vCPUs (AMD EPYC).", "Together these used 63 vCPU-minutes.", "Its runs, timed or not, include those on the perfect crystal, but not any shared ones behind its element's energy."]}}